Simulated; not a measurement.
{"formula": "TbMnO3", "space_group": "Pnma", "property": "relaxed structure and ground state", "method": {"name": "PBE+D3", "program": "our DFT code", "in_general": "The crystal is relaxed with density functional theory in our DFT code, a plane-wave PAW code, using PBE+D3, with spin. That is PBE, a GGA functional, with the D3(BJ) correction for dispersion forces. DFT starts from a learned potential's guess (PET-MAD or PET-OMat) where that lies near the starting structure, and from the starting structure too where the guess goes far. A few collinear magnetic orders are tried wherever a moment survives, and the relaxation keeps the starting symmetry unless such an order lowers it. All this is at 0 K, for perfectly ordered crystals, without zero-point energy, spin–orbit coupling or a Hubbard U.", "caveats": ["Holding 4f in the core can leave false steps in formation energy against La and Lu, which keep it in the valence. We haven't measured them in PBE+D3. A frozen 4f shell overstates the lanthanides' contraction. In our r²SCAN tests against measured cells, insulators' volumes were typically 2% too large with Pr or Nd and 1 to 2% too small with Dy to Tm, against 0.5% too large with Y, La or Lu.", "Tb's filled 4f level can really lie above the anions' bands, and narrow the gap greatly. Tb₂O₃'s measured optical gap is 3.8 eV (quoted by Gillen et al., arXiv:1208.0503), while in our test HSE06 gave 5.1 with that shell frozen.", "Our PAW files hold the 4f electrons of Tb in the core, as those of a trivalent ion, so its 4f moments and levels are left out unless a method treats that shell by name."]}, "notes": ["Tb is calculated as trivalent, with its 4f electrons held in the core, so their moment and levels are left out. Its PAW file is pslibrary's, regenerated by Quantum ESPRESSO 7.5's atomic code with an added f projector that was set by agreement with VASP."], "values": {"volume_Å3_per_atom": 11.35, "density_g_per_cm3": 7.66, "formation_energy_eV_per_atom": -2.716, "band_gap_eV": 0.58, "least_direct_gap_eV": 0.7, "magnetic_order_without_4f_moments": "antiferromagnetic", "net_spin_moment_without_4f_moments_μB_per_formula_unit": 0.0, "largest_atomic_spin_moment_without_4f_moments_μB": 3.0}, "structure": {"cell": {"a": 5.876, "b": 7.351, "c": 5.256}, "sites": [["Tb", "4c", 0.0866, 0.25, 0.48], ["Mn", "4a", 0, 0, 0], ["O", "4c", 0.4672, 0.25, 0.6092], ["O", "8d", 0.1731, 0.5524, 0.7014]], "relaxed_in": "PBE+D3", "starting_structure": "a measured one from the Crystallography Open Database", "before_relaxation": {"space_group": "Pnma", "cell": {"a": 5.856, "b": 7.401, "c": 5.302}, "sites": [["Tb", "4c", 0.081, 0.25, 0.4836], ["Mn", "4a", 0, 0, 0], ["O", "4c", 0.4694, 0.25, 0.6083], ["O", "8d", 0.1733, 0.5523, 0.7085]]}}, "measured": ["Measured at an unlisted temperature: a = 5.856 Å, b = 7.401 Å and c = 5.302 Å (Blasco et al., Physical Review B 62, 5609, 2000; COD 1525688). The relaxed volume is 1.2% smaller. In the measured cell, the relaxed fractional coordinates put every atom within 0.04 Å of its measured place."], "notes_on_the_results": {"notes": ["Relaxed TbMnO₃: space group Pnma, 20 atoms in the primitive cell, 11.35 Å³ per atom, 7.66 g/cm³", "Neighbours: Tb has 8 O at 2.27 to 2.56 Å [1 more O at 3.18 Å]. Mn has 6 O (2 at 1.91, 2 at 1.93 and 2 at 2.23 Å) [MnO₆ octahedron, uneven bonds, angles 86 to 94°]. O1 has 2 Mn at 1.93 Å (144° apart) and 2 Tb at 2.27 and 2.34 Å. O2 has 2 Mn at 1.91 and 2.23 Å and 3 Tb (1 at 2.31, 1 at 2.50 and 1 at 2.56 Å). The shortest Tb–Mn distance is 3.05 Å, Mn–Mn 3.68 Å and Tb–Tb 3.81 Å.", "Formation energy: −2.716 eV per atom, from hcp Tb (space group P6_3/mmc), antiferromagnetic γ-Mn (space group I4/mmm, not its usual form) and O₂ molecules.", "Holding 4f in the core can leave false steps in formation energy against La and Lu, which keep it in the valence. We haven't measured them in PBE+D3. A frozen 4f shell overstates the lanthanides' contraction. In our r²SCAN tests against measured cells, insulators' volumes were typically 2% too large with Pr or Nd and 1 to 2% too small with Dy to Tm, against 0.5% too large with Y, La or Lu. Tb's filled 4f level can really lie above the anions' bands, and narrow the gap greatly. Tb₂O₃'s measured optical gap is 3.8 eV (quoted by Gillen et al., arXiv:1208.0503), while in our test HSE06 gave 5.1 with that shell frozen.", "Magnetism: antiferromagnetic, with no net moment. Spins are opposed in all of the Mn–Mn pairs at 3.68 Å and in half at 3.94 Å. The spins form (120) layers 1.6 Å apart, two up and two down. The pairs that O bridges at over 140° are Mn–O–Mn at 3.68 Å (144°), all opposed; and Mn–O–Mn at 3.94 Å (145°), half opposed. The moments within atomic spheres, whose radii are about 0.4 of each atom's shortest bond and so grow with it, are Mn ±3.00; O2 ±0.06 and 0.00 μB. Tb's 4f moment is left out, since its 4f electrons are held in the core.", "This is the lowest state found from 17 collinear starts. On the structure relaxed from parallel spins, rougher runs with fewer k-points give the states these energies in meV per Mn, by the share of Mn–Mn pairs that are opposed: parallel, 0; none at 3.78 Å, half at 3.87 Å and none at 5.28 Å, +8.0; none at 3.78 Å, half at 3.87 Å and all at 5.28 Å, +8.4; half at 3.78 Å, 1/4 at 3.87 Å and half at 5.28 Å, +10.2; this order (all at 3.78 Å, half at 3.87 Å and none at 5.28 Å), +19.2; all at 3.78 Å, all at 3.87 Å and none at 5.28 Å, +98. With each relaxed and with the full k-points, this state lies 40 meV per Mn below parallel spins. The list leaves out further states, from +10.9 up.", "This order shifts atoms by up to 0.04 Å, which is averaged out in the structure above. Before that averaging, Mn has 6 O (4 at 1.91 to 1.94 and 2 at 2.19 to 2.26 Å).", "Band gap (PBE+D3): 0.58 eV, indirect. The least direct gap is 0.70 eV. That is in the zone of the magnetic cell, which is twice as large as the crystal's primitive cell and folds its bands."]}, "run_times": {"this_calculation": ["Our DFT code, PBE+D3 single point, 10 runs (20 atoms, spin-polarised): from 22 s (90 k-points, light settings) to 58 s (96 k-points, light settings) on 4 vCPUs, summing to 7.1 min.", "Our DFT code, PBE+D3 single point, 24 runs (spin-polarised): from 10 s (40 atoms, 48 k-points, light settings) to 2.0 min (80 atoms, 32 k-points, light settings) on 16 vCPUs, summing to 14 min.", "Our DFT code, PBE+D3 relaxation, 8 runs (spin-polarised): from 82 s (20 atoms, 180 k-points, 9 steps) to 9.4 min (40 atoms, 90 k-points, 17 steps) on 16 vCPUs, summing to 38 min.", "Our DFT code, PBE+D3 single point with band energies, 2 runs (40 atoms, 96 k-points, spin-polarised): 42 s (bands at 16 k-points) and 1.9 min (bands at 81 k-points) on 16 vCPUs (AMD EPYC).", "s-dftd3, D3 dispersion energies at several volumes (20 atoms): 1 s on 4 vCPUs (AMD EPYC).", "Together these used 15 vCPU-hours."]}}